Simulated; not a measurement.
{"material": "amorphous SiO₂/largely crystalline HfO₂ with an oxide layer of 75% Sn and 25% C", "family": "dipole layers between amorphous silica and largely crystalline hafnia", "design": {"dopant": "C", "codopant": "Sn", "share": 75}, "added_cations_1e14_per_cm2": {"C": 1.81, "Sn": 5.44}, "method": "Learned potentials made this structure. NEP89 quenched the two films, and PET-MAD relaxed them, and then, with every mass set to 25 u, melted the middle of the stack at 5000 K, held it at 3200 K for 4.5 ps, cooled it to 1400 K in 9 ps and then to 100 K, and relaxed it. r²SCAN at 500 eV (PAW, Γ point, dipole correction) then relaxed it for up to 12 steps, towards 0.12 eV/Å. Atoms tagged 0 stayed where the potentials put them, and those tagged 2 moved as one body. The undoped stacks' and crystalline oxides' values were calculated beforehand in the DFT code, with the same PAW files. A threshold shift is the vacuum step of a blank, which is the same stack with a layer of HfO₂, less this stack's. In trials with C alone, no chain of bonds joined the silica to the hafnia in 12 of 16 cells. The shift of such a cell is that of two separate faces with the oxide between them, and not of a bonded gate stack. About half of the carbon was free CO₂.", "check_against_measurements": "This method missed its check: for six elements, differences between mean shifts were 0.32 V off, where 0.25 was allowed and predicting no change gives 0.44. That supports a large change's direction, and not its size. The other quantities are unchecked. No measured shift was compared for C. No measured shift was compared for Sn.", "limits": "There is no silicon channel, gate metal or fixed charge, and the layer was put at the interface by hand. The potentials have no explicit long-range electrostatics. PET-MAD's energies favour large dipoles more than r²SCAN's do, so it probably exaggerates differences between layers. The slab's free faces can set its gap. The melt's height is fixed by an assumed volume for each oxide, which the added thickness mostly repeats.", "note": "This is one small glass. Its step scatters from glass to glass by 0.6 to 1.2 V, depending on the layer, so only the mean of many is a prediction. A state's shares are as the DFT code divides it among the atoms, and another division would give other shares.", "zero_of_the_shifts": "The blank only adds HfO₂ to HfO₂, which should shift nothing, yet its vacuum step lies 0.26 ± 0.05 V from that of the stack with no layer, for an unknown cause. So the zero of these shifts is unsure by about that much, and those from the blank were mostly more negative than the measured ones. This layer's mean shift is negative from the blank and positive from the stack with no layer, so the calculation doesn't show which way it moves a threshold.", "threshold_shift_of_all_cells_V": {"mean": -0.036, "standard_error": 0.083, "cells": 109, "mean_from_the_stack_with_no_layer": 0.243}, "left_out_of_the_mean_because": "the gap was under 0.2 eV", "r2SCAN": {"vacuum_step_hafnia_less_silica_eV": -2.409, "slab_gap_eV": 0.062, "highest_filled_state_shares": {"Si": 0.03, "O": 0.95, "Hf": 0.0, "C": 0.0, "Sn": 0.01}, "lowest_empty_state_shares": {"Si": 0.0, "O": 0.49, "Hf": 0.02, "C": 0.0, "Sn": 0.49}, "threshold_shift_V": 0.809, "largest_force_left_eV_per_angstrom": 0.654, "dopants": {"C": {"effective_coordination_number": 2.0, "oxygen_bond_angstrom": 1.158, "share_of_its_oxygens_on_Si": 0.0, "share_of_its_oxygens_on_Hf": 0.0}, "Sn": {"effective_coordination_number": 4.53, "oxygen_bond_angstrom": 2.02, "share_of_its_oxygens_on_Si": 0.17, "share_of_its_oxygens_on_Hf": 0.61}}, "Si_O_Si_bridges": 47, "oxygens_on_one_Si": 3, "O_O_bonds": 0}, "structure_from_the_learned_potentials": {"cell_angstrom": [10.5, 10.5, 30.0], "elements": "Si Si Si Si O Si O O O O O O O O Si O Si O O O O Si Si O Si O Si Si O Si O Si O O Si O O Si Si O Si O O O Si O Si O O O O O O O O Si O O O Si O O O O O O Si O O O Si O O O O Hf Hf Hf O O Hf O Hf O Hf O O Hf O O Hf Hf O O Hf Hf O O Hf Hf O O O O Hf O O Hf O Hf O O Hf O O O O O O O Hf O O O O Hf Hf O O O O O Hf Hf O O O O O O O O Hf Hf O C O Sn O O O O O O Sn Sn O C O O O O Sn Sn O O Sn O", "tags": "101101010100101010011001100100000010100100011100110111110010110101011110122222222111122111122121111111221112212121212212111211212211122212122222111111111111111111111111", "positions_angstrom": [[5.354, 10.033, 12.534], [0.029, 0.477, 6.465], [5.3, 2.636, 12.318], [1.509, 1.027, 10.205], [0.359, 4.674, 5.826], [8.288, 2.766, 11.626], [9.82, 3.483, 7.848], [8.653, 1.192, 11.859], [0.684, 6.24, 8.036], [6.886, 9.637, 12.059], [0.181, 1.954, 5.814], [3.672, 9.9, 8.117], [10.336, 7.505, 10.269], [10.15, 7.222, 5.837], [4.36, 3.962, 9.759], [7.643, 7.976, 5.915], [10.318, 6.14, 9.391], [6.54, 6.491, 7.713], [8.519, 3.264, 5.545], [4.966, 10.206, 10.63], [2.132, 10.026, 14.774], [5.299, 6.483, 8.725], [2.772, 0.63, 7.516], [4.431, 3.522, 13.359], [8.312, 10.11, 11.545], [7.267, 3.893, 7.767], [9.726, 9.904, 8.986], [1.445, 3.979, 11.029], [4.418, 3.445, 8.216], [9.18, 8.419, 6.342], [9.658, 9.838, 5.666], [4.358, 3.107, 6.646], [4.987, 6.878, 5.634], [2.139, 1.494, 8.744], [10.227, 4.926, 13.071], [1.559, 10.446, 6.674], [6.395, 4.658, 14.881], [0.732, 6.16, 6.406], [6.57, 6.749, 6.125], [5.278, 7.997, 9.258], [3.713, 6.039, 6.297], [9.44, 8.628, 7.96], [3.912, 6.239, 7.901], [4.91, 2.84, 10.758], [4.284, 9.25, 9.546], [1.404, 8.41, 12.3], [8.556, 4.02, 8.722], [9.779, 0.637, 7.91], [9.771, 4.863, 14.622], [8.944, 2.136, 15.374], [2.232, 6.563, 5.904], [0.972, 2.433, 10.809], [5.31, 5.298, 9.824], [9.408, 9.088, 12.198], [8.29, 3.118, 10.034], [10.429, 7.876, 11.873], [7.074, 5.351, 5.474], [8.817, 5.601, 9.045], [6.88, 3.044, 12.366], [9.993, 3.36, 6.237], [0.419, 4.939, 10.257], [5.132, 1.124, 12.781], [3.708, 4.437, 5.949], [0.51, 10.257, 9.897], [3.584, 1.677, 6.557], [1.241, 4.43, 12.601], [7.146, 3.866, 6.143], [2.871, 4.266, 10.33], [2.943, 8.591, 10.232], [8.43, 9.946, 9.93], [2.661, 9.258, 11.683], [5.812, 2.971, 5.912], [0.646, 2.85, 20.31], [0.718, 6.687, 24.473], [7.721, 6.687, 24.466], [4.221, 0.068, 22.995], [5.97, 2.732, 24.096], [7.72, 0.07, 22.997], [5.97, 4.203, 22.703], [9.473, 6.732, 22.51], [9.47, 2.732, 24.102], [2.711, 3.042, 18.694], [4.28, 9.597, 18.991], [7.727, 2.92, 20.762], [0.704, 9.54, 19.161], [5.972, 6.731, 22.51], [9.471, 4.203, 22.712], [4.276, 4.363, 19.095], [2.434, 8.481, 18.83], [4.192, 2.911, 20.68], [7.682, 9.561, 19.169], [7.721, 5.318, 22.993], [7.716, 3.88, 24.523], [0.777, 5.589, 20.871], [0.721, 5.32, 22.998], [7.671, 4.326, 19.114], [2.463, 5.6, 18.866], [4.498, 9.915, 17.034], [0.837, 4.35, 18.948], [2.525, 1.742, 20.407], [0.548, 3.179, 17.314], [7.724, 10.331, 17.019], [2.467, 1.483, 22.513], [2.469, 9.456, 22.712], [9.362, 1.756, 20.422], [0.772, 0.312, 20.824], [1.255, 8.025, 15.549], [0.718, 0.07, 22.999], [5.972, 1.48, 22.513], [5.983, 7.04, 20.385], [2.467, 6.734, 22.515], [7.758, 0.326, 20.88], [4.22, 5.319, 22.994], [7.753, 8.101, 20.633], [4.222, 6.685, 24.468], [4.238, 8.105, 20.551], [9.47, 9.454, 22.707], [4.221, 3.878, 24.521], [4.11, 0.344, 20.814], [5.971, 9.452, 22.706], [5.957, 1.806, 20.43], [0.532, 0.358, 17.019], [7.716, 5.595, 20.814], [0.72, 1.438, 24.473], [2.471, 0.526, 18.748], [9.51, 6.922, 20.353], [2.47, 2.732, 24.099], [9.502, 8.354, 18.816], [7.719, 9.129, 24.523], [0.717, 9.13, 24.524], [8.795, 2.658, 18.55], [4.534, 4.595, 16.908], [2.477, 7.007, 20.358], [2.469, 7.982, 24.1], [4.221, 9.127, 24.522], [0.721, 3.88, 24.526], [6.026, 8.387, 18.792], [7.721, 1.437, 24.472], [4.237, 5.585, 20.815], [4.22, 1.436, 24.468], [2.47, 4.205, 22.71], [9.47, 1.483, 22.516], [5.971, 7.981, 24.096], [9.469, 7.981, 24.096], [5.973, 5.709, 18.855], [1.696, 9.024, 15.158], [3.94, 9.149, 12.673], [9.228, 1.276, 17.102], [9.441, 0.322, 18.986], [9.576, 5.377, 18.976], [10.067, 6.494, 12.641], [5.787, 9.664, 14.216], [2.352, 0.356, 11.414], [4.046, 6.309, 12.227], [6.027, 6.086, 16.547], [8.185, 3.926, 15.362], [9.259, 3.845, 12.327], [3.942, 6.344, 13.374], [6.167, 2.035, 15.784], [7.732, 4.81, 17.092], [0.719, 8.104, 20.642], [3.835, 6.376, 14.534], [4.75, 3.34, 15.321], [5.958, 0.069, 15.913], [3.222, 2.115, 15.698], [5.952, 3.177, 18.912], [1.986, 1.786, 17.12], [5.995, 0.382, 19.07]]}, "structure_after_r2SCAN": {"cell_angstrom": [10.5, 10.5, 30.0], "elements": "Si Si Si Si O Si O O O O O O O O Si O Si O O O O Si Si O Si O Si Si O Si O Si O O Si O O Si Si O Si O O O Si O Si O O O O O O O O Si O O O Si O O O O O O Si O O O Si O O O O Hf Hf Hf O O Hf O Hf O Hf O O Hf O O Hf Hf O O Hf Hf O O Hf Hf O O O O Hf O O Hf O Hf O O Hf O O O O O O O Hf O O O O Hf Hf O O O O O Hf Hf O O O O O O O O Hf Hf O C O Sn O O O O O O Sn Sn O C O O O O Sn Sn O O Sn O", "tags": "101101010100101010011001100100000010100100011100110111110010110101011110122222222111122111122121111111221112212121212212111211212211122212122222111111111111111111111111", "positions_angstrom": [[5.328, 10.077, 12.409], [0.029, 0.477, 6.465], [5.436, 2.662, 12.161], [1.492, 1.027, 10.189], [0.359, 4.674, 5.826], [8.399, 2.732, 11.57], [9.82, 3.483, 7.848], [8.67, 1.166, 11.844], [0.684, 6.24, 8.036], [6.88, 9.645, 12.058], [0.181, 1.954, 5.814], [3.672, 9.9, 8.117], [10.34, 7.491, 10.272], [10.15, 7.222, 5.837], [4.444, 3.935, 9.738], [7.643, 7.976, 5.915], [10.336, 6.127, 9.385], [6.54, 6.491, 7.713], [8.519, 3.264, 5.545], [4.966, 10.214, 10.61], [2.301, 9.646, 14.816], [5.299, 6.483, 8.725], [2.772, 0.63, 7.516], [4.498, 3.704, 12.958], [8.315, 10.076, 11.536], [7.267, 3.893, 7.767], [9.726, 9.904, 8.986], [1.486, 3.933, 11.021], [4.418, 3.445, 8.216], [9.18, 8.419, 6.342], [9.658, 9.838, 5.666], [4.358, 3.107, 6.646], [4.987, 6.878, 5.634], [2.139, 1.494, 8.744], [10.251, 4.908, 13.009], [1.559, 10.446, 6.674], [6.282, 5.094, 14.487], [0.732, 6.16, 6.406], [6.57, 6.749, 6.125], [5.27, 7.994, 9.279], [3.713, 6.039, 6.297], [9.44, 8.628, 7.96], [3.912, 6.239, 7.901], [5.263, 2.833, 10.585], [4.273, 9.244, 9.522], [1.4, 8.45, 12.305], [8.556, 4.02, 8.722], [9.779, 0.637, 7.91], [9.582, 4.789, 14.462], [8.784, 2.053, 14.988], [2.232, 6.563, 5.904], [0.919, 2.421, 10.79], [5.305, 5.319, 9.846], [9.388, 9.048, 12.207], [8.263, 3.084, 10.011], [10.447, 7.874, 11.859], [7.074, 5.351, 5.474], [8.817, 5.601, 9.045], [7.037, 3.066, 12.494], [9.993, 3.36, 6.237], [0.547, 4.968, 10.239], [5.154, 1.196, 12.688], [3.708, 4.437, 5.949], [0.5, 10.247, 9.915], [3.584, 1.677, 6.557], [1.275, 4.387, 12.608], [7.146, 3.866, 6.143], [2.981, 4.049, 10.43], [2.926, 8.622, 10.22], [8.426, 9.93, 9.929], [2.648, 9.289, 11.667], [5.812, 2.971, 5.912], [0.663, 2.956, 19.936], [0.703, 6.783, 24.07], [7.707, 6.782, 24.062], [4.206, 0.164, 22.592], [5.955, 2.828, 23.692], [7.706, 0.166, 22.594], [5.956, 4.299, 22.3], [9.458, 6.827, 22.107], [9.455, 2.828, 23.699], [2.737, 3.038, 18.256], [4.234, 9.765, 18.664], [7.735, 3.01, 20.387], [0.686, 9.601, 18.75], [5.957, 6.826, 22.107], [9.456, 4.299, 22.308], [4.183, 4.393, 18.772], [2.45, 8.527, 18.403], [4.15, 3.01, 20.318], [7.679, 9.705, 18.729], [7.706, 5.413, 22.589], [7.702, 3.976, 24.12], [0.739, 5.676, 20.427], [0.706, 5.415, 22.595], [7.737, 4.35, 18.788], [2.408, 5.596, 18.481], [4.279, 10.708, 16.776], [0.777, 4.35, 18.504], [2.471, 1.826, 20.048], [0.586, 2.928, 16.945], [7.686, 10.63, 16.72], [2.452, 1.579, 22.11], [2.455, 9.552, 22.308], [9.392, 1.796, 20.054], [0.716, 0.411, 20.443], [1.146, 7.755, 15.478], [0.704, 0.166, 22.595], [5.958, 1.576, 22.109], [5.952, 7.201, 19.982], [2.452, 6.83, 22.111], [7.792, 0.421, 20.454], [4.206, 5.414, 22.591], [7.691, 8.214, 20.181], [4.207, 6.78, 24.065], [4.225, 8.231, 20.158], [9.455, 9.55, 22.303], [4.206, 3.973, 24.118], [4.09, 0.442, 20.409], [5.956, 9.548, 22.303], [5.952, 1.93, 20.07], [0.609, 0.274, 16.59], [7.66, 5.7, 20.376], [0.705, 1.533, 24.07], [2.377, 0.534, 18.469], [9.492, 7.008, 19.941], [2.456, 2.828, 23.695], [9.466, 8.43, 18.411], [7.704, 9.224, 24.12], [0.702, 9.226, 24.12], [8.903, 2.789, 18.229], [4.399, 4.695, 16.537], [2.44, 7.076, 19.942], [2.454, 8.078, 23.696], [4.206, 9.223, 24.119], [0.706, 3.976, 24.122], [5.954, 8.553, 18.28], [7.706, 1.533, 24.069], [4.265, 5.698, 20.37], [4.205, 1.531, 24.064], [2.456, 4.3, 22.306], [9.455, 1.579, 22.113], [5.956, 8.076, 23.692], [9.455, 8.077, 23.693], [5.959, 5.912, 18.315], [1.714, 8.706, 15.141], [3.949, 9.155, 12.629], [9.462, 1.468, 16.713], [9.491, 0.422, 18.547], [9.556, 5.46, 18.537], [10.144, 6.484, 12.642], [5.738, 9.798, 14.185], [2.354, 0.388, 11.407], [3.58, 6.372, 11.924], [6.079, 5.746, 16.344], [7.894, 3.767, 14.773], [9.366, 3.845, 12.162], [3.545, 6.23, 13.064], [6.073, 2.455, 15.298], [7.679, 4.635, 16.665], [0.706, 8.188, 20.224], [3.513, 6.087, 14.228], [4.438, 3.546, 14.874], [5.947, 0.441, 15.698], [2.974, 2.323, 15.134], [5.942, 3.352, 18.562], [2.178, 1.596, 16.717], [5.984, 0.502, 18.729]]}, "run_times": ["melt and quench of 2 cells with the learned potential PET-MAD, 64 runs (168 atoms): 2,251 to 5,944 s each on 4 vCPUs (AMD EPYC, Intel Xeon).", "r²SCAN relaxation, 119 runs (168 atoms): 182 to 920 s each on 16 vCPUs (AMD EPYC, Intel Xeon).", "HSE06 single point, 4 runs (168 atoms): 528 to 928 s each on 16 vCPUs (AMD EPYC, Intel Xeon)."]}